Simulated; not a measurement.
{"formula": "Rb3Ti2Cl9", "space_group": "Cmc2_1", "property": "magnetic ordering temperature, exchange couplings and magnons", "method": {"name": "r²SCAN+U+rVV10 (U = 1.4 eV on Ti) fit to collinear orders' energies, with a classical Monte Carlo", "program": "The DFT code and UppASD 6.0.2", "known_error": "On oxides and fluorides with a U it was mostly too low, and came within a quarter of the measured ordering temperature for 7 of 9 in our first test but only 1 of 11 in a second, where it gave 0.1 to 2 times the measured one, and it was far too high for a ferromagnetic iodide."}, "notes": ["These values belong to the calculated collinear order, which may well not be the real one, and another order would have others.", "The couplings are from the energies of collinear orders, with the relaxed crystal held. 13 runs were made, in cells of up to 56 atoms. The k-meshes have 8 to 16 points.", "The model leaves out anisotropy, which can hold a collinear order against a small gain.", "The Curie–Weiss temperature is much rougher than an ordering temperature, and can have the wrong sign where couplings compete.", "A coupling's neighbours are the number of such pairs that an atom of its first site has, on average.", "With the same couplings, quantum spins S would have mean-field and Curie–Weiss temperatures (S + 1)/S times as large as these classical ones.", "With a U the couplings and magnons may still be too strong. Classical spins order too low, which can hide that in the temperature.", "An element's sites are numbered as they come in the structure.", "The remaining notes are on the crystal's structure and ground state.", "In our tests on five chlorides and bromides, the gap in r²SCAN with a U was up to 1.5 eV too narrow.", "r²SCAN+U+rVV10 can choose the wrong magnetic order, or give one to a crystal that really has none.", "A U can give moments to a compound with one d electron that really has none, as it does the metal SrVO₃, and VO₂, whose ions really pair.", "With a U, an order of the d orbitals can distort a crystal far more than it really does."], "caution": "Some of these results are doubtful; see the notes after them.", "structure": {"cell": {"a": 6.972, "b": 12.233, "c": 17.652}, "sites": [["Rb", "4a", 0, 0.0071, 0], ["Rb", "4a", 0, 0.3246, 0.3247], ["Rb", "4a", 0, 0.3365, 0.6774], ["Ti", "4a", 0, 0.3373, 0.0951], ["Ti", "4a", 0, 0.3428, 0.9085], ["Cl", "4a", 0, 0.1707, 0.1634], ["Cl", "4a", 0, 0.1785, 0.838], ["Cl", "4a", 0, 0.4986, 0.0048], ["Cl", "8b", 0.2375, 0.2592, 0.0004], ["Cl", "8b", 0.245, 0.4253, 0.8386], ["Cl", "8b", 0.2481, 0.0867, 0.6632]], "relaxed_in": "r²SCAN+U+rVV10 (U = 1.4 eV on Ti)", "starting_structure": "a calculated one from the Materials Cloud three-dimensional crystals database, as copied in the data set Massive Atomic Diversity"}, "values": {"curie_temperature_K": null, "mean_field_temperature_K": null, "curie_weiss_temperature_K": 9.5, "model_keeps_the_order": false, "magnon_bandwidth_meV": null, "mean_spins_with_what_they_induce_μB": {"Ti1": 1.0, "Ti2": 1.0}, "chief_couplings": [{"pair": "Ti1–Ti2", "distance_Å": 3.29, "neighbours": 1, "J_meV": 2.75}, {"pair": "Ti1–Ti2", "distance_Å": 6.9, "neighbours": 2, "J_meV": -0.04}, {"pair": "Ti1–Ti1", "distance_Å": 6.97, "neighbours": 2, "J_meV": -0.05}, {"pair": "Ti1–Ti1", "distance_Å": 7.04, "neighbours": 4, "J_meV": -0.08}]}, "ground_state": {"method": "r²SCAN+U+rVV10", "program": "dft", "energy_above_hull_meV_per_atom": 0, "magnetic_order": "ferromagnetic", "kind_of_order_is_decided_in_this_method": false}, "notes_on_the_results": {"notes": ["They are fitted to E = −Σ J e·e over pairs of unit vectors, so a positive J favours parallel spins. There are 7 couplings, out to 7.0 Å, which take in those of longer bonds. Of the couplings, 3 are too small to tell from none, and taken as none. The fit misses the energies by 0.02 meV per spin, where those energies span 3.0 meV per spin. One of the orders lies 0.26 meV per spin below the calculated order.", "All of one atom's couplings add up to: Ti1 +2.24, Ti2 +2.67 meV.", "Cooled in UppASD, the model ends in another collinear order, 0.24 meV per spin below this order. That gain is 16.6% of the cooled state's energy. In that state the Ti1–Ti2 pairs at 6.90 Å that are parallel in this order have a mean cosine of −1.00, and the Ti1–Ti1 pairs at 7.04 Å that are parallel in this order have a mean cosine of −1.00.", "In a classical Monte Carlo (UppASD) the cooled state orders at 0.97 K, against 11 K in mean field. Since that state isn't the collinear order that was calculated, neither of its temperatures is given as a value.", "The remaining notes are on the crystal's structure and ground state.", "The crystal's relaxation began in space group P6_3/mmc with 28 atoms in the primitive cell, and didn't keep that symmetry.", "The magnetic order is undecided, since the lowest states are too close to rank with confidence.", "The gap depends on the order: in r²SCAN+U+rVV10 and on the same k-points, another state, with opposed spins and no net moment, has a gap that is 0.05 eV wider."]}, "run_times": {"this_property": ["r²SCAN+U+rVV10 single point, 13 runs (spin-polarised): from 20 s (28 atoms, 16 k-points) to 73 s (56 atoms, 8 k-points) on 16 vCPUs (AMD EPYC), summing to 8.5 min.", "UppASD, classical Heisenberg Monte Carlo temperature scan with the model's ground state (4 spins and 12 couplings per cell, supercells of some thousands of spins): 37 s on 16 vCPUs (AMD EPYC).", "Together these used 2.4 vCPU-hours."]}}